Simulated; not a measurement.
{"property": "core-level binding energies and their shifts (XPS)", "surface": "bare NiSi(010), in the setting Pnma, whose b is the shortest axis", "species": "Ni(CO)4 (tetracarbonylnickel), adsorbed whole. 2 of its C are each bonded to 1 Ni of the surface; its Ni is bonded to 2 Ni and 1 Si of the surface; 1 of its C is bonded to 1 Si of the surface.", "structure_from": "r²SCAN+rVV10 in our DFT code relaxed it, after a search with a learned potential. It's the lowest structure found in which the adsorbate stays whole, but the search also met a lower product of a reaction. In that functional it lies at -1.77 eV from the clean slab and the free adsorbate.", "series": ["Core levels after adsorption of the metal carbonyls on bare NiSi(010), in the setting Pnma, whose b is the shortest axis, changing the metal", "Core levels after adsorption of compounds of Ni on bare NiSi(010), in the setting Pnma, whose b is the shortest axis, changing the ligands"], "slab": "The slab was cut from the bulk crystal, with 5 atomic layers. The lowest 2 are held at the bulk's places. Here its cell has 41 Ni, 40 Si, 4 C and 4 O in all, on 1.13 nm², which makes 0.89 of the added species per nm². This five-layer slab takes a (1×2) distortion of up to 0.5 Å, which is calculated and not a measured one, and an adsorbate can change it. The clean face is metastable, as a rearranged form of a slab of 80 atoms lies about 0.1 eV lower in r²SCAN+rVV10.", "definition": "A binding energy is the energy that takes one electron out of that atom's core shell, with the other electrons relaxed and the nuclei held, as in the main line of an X-ray photoelectron spectrum (XPS). It counts from the Fermi level. For a shift from a gas, the clean face's work function is added. A shift is this line less the other, so that a positive one is a higher binding energy. Its initial-state part is the change in the depth of the shell's Kohn–Sham level without a hole, and its final-state part is the rest, which is negative where the hole is better screened. Satellites, multiplets and vibrations are left out.", "method": "Plane-wave PAW DFT in VASP 6.6.1, in r²SCAN, RPBE and PBEsol, all on that one structure, with a cutoff of 450 eV, real-space projectors, Gaussian smearing of 0.15 eV, a shifted 3×3 mesh, and the Coulomb kernel cut off across the vacuum. The PAW files are Ni, Si_GW, C and O. Each energy is the difference of two self-consistent total energies, with and without the hole (ΔSCF). The hole is spherical and has no spin, and the rest of the core is frozen. The runs have no spin. The electron goes to the Fermi level. Our own classical correction, for a charge and its mirror image with the calculated dipole, takes out the repulsion of the hole's periodic images. Charges are Bader's, from critic2, and count the hole's own. They're only a rough guide to a shift, since a hole makes its atom's basin swell, and the border between two atoms of one element moves easily. So a species' gain of Bader electrons overstates what the hole draws from the slab, most of all where its atom is bonded to the surface. A bond here is a distance within about 0.4 Å of the sum of two covalent radii.", "scale": "The calculation gives only differences, so each functional is made to match one measured line of each element, which no shift depends on: Ni 2p3/2 at 852.8 eV from the Fermi level in NiAl (as given by Hsu et al., 1988); C 1s at 290.84 eV in CH4 gas (as given by Wang and Chong, 2025); O 1s at 539.9 eV in H2O gas (as given by Ozaki et al., 2016); Si 2p3/2 at 107.1 eV in SiH4 gas (our estimate from the 107.3 eV that Ozaki et al., 2016 give for Si 2p, which we take for the doublet's centre).", "known_errors": "Our lab check was on faces of metals, clean and with atoms or small molecules. r²SCAN missed 19 measured shifts of the substrate's own top atoms by 0.07 eV on average, or 20% of their mean size (RPBE by 0.06 eV and PBEsol by 0.06 eV), and by 0.1 at most, and had the right sign in 15 of the 15 of 0.2 eV or more. It missed 34 binding energies by 0.20 eV on average, or 0.05% (RPBE by 0.26 eV and PBEsol by 0.27 eV), and by 0.7 at most. In a change of those from one species or surface to another it missed by 0.29 eV, or 23% of the changes' mean size. That met our own marks. It had no case like this one, with such a species on this sort of substrate, so these values' errors may be larger. A transition metal's own line in a compound is less sure: r²SCAN missed 6 measured shifts of Ti, Cr, Fe and Co between gases by 0.45 eV on average, or 18% (HSE06 by 0.30 eV). The scale of Ni is set in a metallic crystal, and carries over to other materials less well. On such scales r²SCAN's binding energies of gases were off from measurements by -0.1 to +0.1 eV for Sn, -1.2 to -0.3 eV for Ti, -1.1 to -0.3 eV for Cr, +0.3 to +0.4 eV for Fe and +0.2 to +0.9 eV for Co (at most 0.3%), and no other element was tested. A distance between such a line and another element's has that error too, and shifts between like compounds should be surer. On the molecules by which we chose the PAW files, r²SCAN's shifts differed on average from those of all-electron PySCF, whose whole core relaxes, by 0.08 eV for Ni (8%; 3 molecules; 0.23 eV in the final-state part alone), 0.05 eV for C (1%; 10 molecules; 0.03 eV in the final-state part alone), 0.03 eV for O (2%; 8 molecules; 0.05 eV in the final-state part alone) and 0.18 eV for Si (7%; 6 molecules; 0.11 eV in the final-state part alone). In tests on Al, Cu or Ru, a line moved by 0.02 eV on average and 0.07 at most with the holes twice as far apart, at the same coverage (6 holes, in PBEsol); by 0.01 eV on average and 0.02 at most with a finer k-mesh (6 holes, in PBEsol); by 0.04 eV on average and 0.14 at most with a cutoff of 600 eV and exact projectors (6 holes, in r²SCAN). At the top of a tall species the holes' distance moved one by 0.11 eV. No thicker slab of a metal was tested. No shift of a surface species from a free molecule was checked against measurements, and such a one also has the error of the face's vacuum level. The lines are for this coverage, and include the field of the species in the other cells. In three PBEsol tests outside metals, a quarter of the coverage moved a line by 0.14 to 0.37 eV, or 14 to 27% of the species' change to the vacuum level. A line also depends on its structure: bonds 0.02 Å shorter moved one molecule's Hf 4f by 0.22 eV.", "doubts_on_the_structure": ["It counts as whole, but has 1 Ni–C bond stretched by over 18%, and so has gone part of the way to a reaction."], "substrate": {"about": "Its own lines are of a hole in a supercell of 96 atoms of the bulk crystal, at the slab's calculated lattice. The scales' crystals have lattices of their own, so even a pure metal's line can differ a little from the one that sets its scale.", "binding_energy_eV": {"Ni 2p3/2": {"r²SCAN": 853.74, "RPBE": 853.68, "PBEsol": 853.66}, "Si 2p3/2": {"r²SCAN": 99.57, "RPBE": 99.68, "PBEsol": 99.77}}, "clean_face's_work_function_eV": {"r²SCAN": 4.72, "RPBE": 4.54, "PBEsol": 4.73}, "work_function_with_the_species_in_r²SCAN_eV": 4.98}, "lines": [{"line": "Ni 2p3/2", "atom": "Ni1", "which_is": "Ni in Ni(CO)4, bonded to 4 C, and to Si and 2 Ni of the surface", "atoms_like_it_with_itself": 1, "bond_lengths_ang": {"C": [1.77, 1.87, 1.99, 2.13], "surface Si": [2.43], "surface Ni": [2.44, 2.52]}, "height_over_the_clean_face's_outermost_heavy_atom_ang": 2.2, "binding_energy_eV": {"r²SCAN": 854.06, "RPBE": 854.04, "PBEsol": 854.04}, "shifts": [{"from": "the substrate's own line", "eV": {"r²SCAN": 0.32, "RPBE": 0.36, "PBEsol": 0.38}, "initial-state_part_in_r²SCAN_eV": 0.27, "final-state_part_in_r²SCAN_eV": 0.05}, {"from": "free Ni(CO)4's Ni bonded to 4 C", "eV": {"r²SCAN": -3.04, "RPBE": -3.07, "PBEsol": -3.0}, "initial-state_part_in_r²SCAN_eV": -0.56, "final-state_part_in_r²SCAN_eV": -2.48}], "in_r²SCAN": {"bader_charge_without_and_with_the_hole_e": [0.39, 0.49], "species'_gain_of_bader_electrons_with_the_hole": 0.88, "correction_for_the_hole's_images_already_included_eV": -0.01}}, {"line": "C 1s", "atom": "C2", "which_is": "C in Ni(CO)4, bonded to O and Ni, and to Si of the surface", "atoms_like_it_with_itself": 1, "bond_lengths_ang": {"O": [1.17], "Ni": [1.87], "surface Si": [1.98]}, "height_over_the_clean_face's_outermost_heavy_atom_ang": 1.8, "binding_energy_eV": {"r²SCAN": 285.6, "RPBE": 285.48, "PBEsol": 285.69}, "shifts": [{"from": "free Ni(CO)4's C bonded to O and Ni", "eV": {"r²SCAN": -3.69, "RPBE": -3.66, "PBEsol": -3.59}, "initial-state_part_in_r²SCAN_eV": 0.21, "final-state_part_in_r²SCAN_eV": -3.9}], "in_r²SCAN": {"bader_charge_without_and_with_the_hole_e": [0.49, -0.16], "species'_gain_of_bader_electrons_with_the_hole": 1.06, "correction_for_the_hole's_images_already_included_eV": 0.0}}, {"line": "O 1s", "atom": "O3", "which_is": "O in Ni(CO)4, bonded to C", "atoms_like_it_with_itself": 3, "bond_lengths_ang": {"C": [1.16]}, "height_over_the_clean_face's_outermost_heavy_atom_ang": 2.8, "binding_energy_eV": {"r²SCAN": 531.95, "RPBE": 531.9, "PBEsol": 532.0}, "shifts": [{"from": "free Ni(CO)4's O bonded to C", "eV": {"r²SCAN": -3.62, "RPBE": -3.64, "PBEsol": -3.58}, "initial-state_part_in_r²SCAN_eV": -0.48, "final-state_part_in_r²SCAN_eV": -3.14}], "in_r²SCAN": {"bader_charge_without_and_with_the_hole_e": [-1.14, -0.75], "species'_gain_of_bader_electrons_with_the_hole": 0.96, "range_of_the_like_atoms'_initial-state_shifts_from_this_one_eV": [-0.17, 0.2], "correction_for_the_hole's_images_already_included_eV": -0.01}}, {"line": "O 1s", "atom": "O4", "which_is": "O in Ni(CO)4, bonded to C", "atoms_like_it_with_itself": 1, "bond_lengths_ang": {"C": [1.14]}, "height_over_the_clean_face's_outermost_heavy_atom_ang": 5.1, "doubt": "The hole draws much of an electron from the slab, although it lies over 4 Å above the surface. That state may be weak in a spectrum, whose main line would then lie higher.", "binding_energy_eV": {"r²SCAN": 533.22, "RPBE": 533.13, "PBEsol": 533.21}, "shifts": [{"from": "free Ni(CO)4's O bonded to C", "eV": {"r²SCAN": -2.35, "RPBE": -2.41, "PBEsol": -2.37}, "initial-state_part_in_r²SCAN_eV": 0.27, "final-state_part_in_r²SCAN_eV": -2.62}], "in_r²SCAN": {"bader_charge_without_and_with_the_hole_e": [-1.11, -0.71], "species'_gain_of_bader_electrons_with_the_hole": 0.97, "correction_for_the_hole's_images_already_included_eV": -0.03}}, {"line": "C 1s", "atom": "C5", "which_is": "C in Ni(CO)4, bonded to O and Ni, and to Ni of the surface", "atoms_like_it_with_itself": 2, "bond_lengths_ang": {"O": [1.16], "Ni": [1.99], "surface Ni": [1.86]}, "height_over_the_clean_face's_outermost_heavy_atom_ang": 2.1, "binding_energy_eV": {"r²SCAN": 286.03, "RPBE": 285.91, "PBEsol": 286.13}, "shifts": [{"from": "free Ni(CO)4's C bonded to O and Ni", "eV": {"r²SCAN": -3.26, "RPBE": -3.23, "PBEsol": -3.15}, "initial-state_part_in_r²SCAN_eV": 0.01, "final-state_part_in_r²SCAN_eV": -3.27}], "in_r²SCAN": {"bader_charge_without_and_with_the_hole_e": [0.85, 0.18], "species'_gain_of_bader_electrons_with_the_hole": 1.05, "correction_for_the_hole's_images_already_included_eV": 0.0}}, {"line": "C 1s", "atom": "C6", "which_is": "C in Ni(CO)4, bonded to O and Ni", "atoms_like_it_with_itself": 1, "bond_lengths_ang": {"O": [1.14], "Ni": [1.77]}, "height_over_the_clean_face's_outermost_heavy_atom_ang": 3.9, "binding_energy_eV": {"r²SCAN": 286.4, "RPBE": 286.19, "PBEsol": 286.41}, "shifts": [{"from": "free Ni(CO)4's C bonded to O and Ni", "eV": {"r²SCAN": -2.9, "RPBE": -2.94, "PBEsol": -2.88}, "initial-state_part_in_r²SCAN_eV": 0.2, "final-state_part_in_r²SCAN_eV": -3.1}], "in_r²SCAN": {"bader_charge_without_and_with_the_hole_e": [1.06, 0.36], "species'_gain_of_bader_electrons_with_the_hole": 1.02, "correction_for_the_hole's_images_already_included_eV": 0.0}}, {"line": "Ni 2p3/2", "atom": "Ni7", "which_is": "surface Ni bonded to 4 Si, and to C and Ni of the species", "atoms_like_it_with_itself": 1, "bond_lengths_ang": {"Si": [2.29, 2.32, 2.36, 2.4], "species C": [1.82], "species Ni": [2.44]}, "height_over_the_clean_face's_outermost_heavy_atom_ang": 0.3, "binding_energy_eV": {"r²SCAN": 853.79, "RPBE": 853.73, "PBEsol": 853.72}, "shifts": [{"from": "the substrate's own line", "eV": {"r²SCAN": 0.05, "RPBE": 0.06, "PBEsol": 0.05}, "initial-state_part_in_r²SCAN_eV": -0.01, "final-state_part_in_r²SCAN_eV": 0.06}], "in_r²SCAN": {"bader_charge_without_and_with_the_hole_e": [-0.29, 0.01], "correction_for_the_hole's_images_already_included_eV": 0.0}}, {"line": "Si 2p3/2", "atom": "Si8", "which_is": "surface Si bonded to 4 Ni and Si, and to C and Ni of the species", "atoms_like_it_with_itself": 1, "bond_lengths_ang": {"Ni": [2.32, 2.35, 2.43, 2.63], "Si": [2.45], "species C": [1.98], "species Ni": [2.43]}, "height_over_the_clean_face's_outermost_heavy_atom_ang": 0.0, "binding_energy_eV": {"r²SCAN": 99.77, "RPBE": 99.85, "PBEsol": 99.95}, "shifts": [{"from": "the substrate's own line", "eV": {"r²SCAN": 0.21, "RPBE": 0.17, "PBEsol": 0.19}, "initial-state_part_in_r²SCAN_eV": 0.22, "final-state_part_in_r²SCAN_eV": -0.01}], "in_r²SCAN": {"bader_charge_without_and_with_the_hole_e": [0.64, -0.16], "correction_for_the_hole's_images_already_included_eV": 0.0}}, {"line": "Ni 2p3/2", "atom": "Ni9", "which_is": "surface Ni bonded to 5 Si, and to C and Ni of the species", "atoms_like_it_with_itself": 1, "bond_lengths_ang": {"Si": [2.34, 2.48, 2.52, 2.63, 2.68], "species C": [1.86], "species Ni": [2.52]}, "height_over_the_clean_face's_outermost_heavy_atom_ang": 0.3, "binding_energy_eV": {"r²SCAN": 853.39, "RPBE": 853.36, "PBEsol": 853.37}, "shifts": [{"from": "the substrate's own line", "eV": {"r²SCAN": -0.35, "RPBE": -0.32, "PBEsol": -0.3}, "initial-state_part_in_r²SCAN_eV": -0.17, "final-state_part_in_r²SCAN_eV": -0.18}], "in_r²SCAN": {"bader_charge_without_and_with_the_hole_e": [-0.03, 0.23], "correction_for_the_hole's_images_already_included_eV": 0.0}}], "agreement_of_the_functionals": {"shifts_whose_sign_they_agree_on": 9, "shifts_whose_sign_they_disagree_on": 0, "other_shifts_within_0.1_eV_of_zero_in_one_or_more": 1, "their_mean_span": "0.06 eV, or 3% of the shifts' mean size"}, "clean_face's_top_atoms'_binding_energies_in_r²SCAN_eV": ["Si bonded to 4 Ni and Si, 0.0 Å deep: 98.99", "Ni bonded to 4 Si, 0.0 Å deep: 852.90", "Si bonded to 5 Ni, 0.0 Å deep: 99.49", "Ni bonded to 5 Si, 0.1 Å deep: 852.82", "Ni bonded to 6 Si, 1.4 Å deep: 853.49", "Si bonded to 6 Ni and Si, 1.7 Å deep: 99.35", "Ni bonded to 6 Si, 2.0 Å deep: 853.55"], "structure": {"about": "In Å, with z along the outward normal. The atoms with lines are numbered, and the rest of the species and the slab's nearest atoms follow.", "cell_ang": [[10.179, 0.0, 0.0], [0.0, 11.095, 0.0], [0.0, 0.0, 22.0]], "atoms": ["Ni1 0.00 0.00 0.00", "C2 0.85 1.63 -0.36", "O3 -2.90 0.03 0.65", "O4 -0.09 0.25 2.90", "C5 1.29 -1.51 -0.05", "C6 -0.07 0.12 1.77", "Ni7 -1.51 -0.48 -1.86", "Si8 0.11 1.15 -2.14", "Ni9 1.06 -1.29 -1.88", "O 1.53 2.41 0.18", "C -2.12 -0.15 -0.18", "O 1.80 -2.10 0.81", "Si -0.53 -1.27 -3.78", "Si 2.98 -2.56 -2.29", "Ni -1.39 2.24 -3.58", "Si -2.30 -2.68 -2.22", "Si -2.87 0.51 -3.57", "Ni 1.14 2.81 -3.60", "Si 2.00 0.55 -3.59", "Si 0.31 -3.68 -2.18", "Ni 1.19 -2.70 -4.03", "Ni -3.99 -1.06 -2.31", "Ni 3.57 -0.30 -2.26", "Si 2.75 3.85 -2.19", "Si 0.23 1.67 -5.39"]}, "run_times": ["the ground state of a slab in VASP, in PBEsol and then RPBE and then r²SCAN (89 atoms): 1,498 s on 16 vCPUs (Intel Xeon).", "a core hole of a slab in VASP, in PBEsol and then RPBE and then r²SCAN, 9 runs (89 atoms): 1,408 to 2,923 s each on 16 vCPUs (AMD EPYC, Intel Xeon)."]}